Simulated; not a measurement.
{"formula": "BaNiS2", "space_group": "P4/nmm", "property": "effective masses", "method": {"name": "HSE06 without spin–orbit coupling or phonons, as the bare bands' conductivity masses, averaged over each edge's carriers at 300 K", "program": "dft"}, "notes": ["Holes at 300 K, from the DFT code's levels in HSE06, without spin–orbit coupling, which isn't set up here for magnets. The sums are on a k-mesh of 2,880 points, which is filled where there are carriers. HSE06's levels were found at 86 distinct points, and give a gap of 0.80 eV.", "HSE06 can open a false gap in a magnetic chalcogenide, pnictide or intermetallic compound of V, Cr, Fe, Co or Ni that is really a metal, or make a real gap far too wide: in one of our tests three times the measured one.", "The remaining notes are on the crystal's structure and ground state.", "Without a U, r²SCAN can turn an insulating sulfide or selenide with moments into a metal, as r²SCAN did GaV₄S₈ in our tests, though most such metals had no gap in HSE06 either.", "r²SCAN can give a metal moments that are too large, or that the real one lacks, and can choose the wrong order."], "caution": "Some of these results are doubtful; see the notes after them.", "values": {"electron_mass_mₑ": 1.3, "electron_mass_in_the_lightest_direction_mₑ": 0.9, "electron_mass_in_the_heaviest_direction_mₑ": 1.6, "electron_density_of_states_mass_mₑ": 2.4, "effective_density_of_conduction_states_at_300_K_per_cm3": 9.6e+19, "hole_mass_mₑ": 0.48, "hole_mass_in_the_lightest_direction_mₑ": 0.32, "hole_mass_in_the_heaviest_direction_mₑ": "over 50", "hole_density_of_states_mass_mₑ": 1.4, "effective_density_of_valence_states_at_300_K_per_cm3": 4.3e+19}, "structure": {"origin_choice": 2, "cell": {"a": 4.489, "c": 8.888}, "sites": [["Ba", "2c", 0.25, 0.25, 0.3044], ["Ni", "2c", 0.25, 0.25, 0.9168], ["S", "2a", 0.75, 0.25, 0], ["S", "2c", 0.25, 0.25, 0.6578]], "relaxed_in": "r²SCAN", "starting_structure": "a measured one from the Crystallography Open Database"}, "ground_state": {"method": "r²SCAN", "program": "dft", "energy_above_hull_meV_per_atom": 22, "magnetic_order": "antiferromagnetic"}, "notes_on_the_results": {"notes": ["Electrons at 300 K, from the DFT code's levels in HSE06, without spin–orbit coupling, which isn't set up here for magnets. The sums are on a k-mesh of 1,280 points, which is filled where there are carriers. HSE06's levels were found at 105 distinct points, and give a gap of 0.80 eV.", "Over all their valleys, the conductivity mass is 1.56 mₑ in the ab plane and 0.90 along c, with a harmonic mean of 1.25. The density-of-states mass is 2.44 mₑ, and so the complexity factor is 2.7, which is that mass over the conductivity mass's harmonic mean in all three directions, both unrounded, to the power 3/2. Among the calculated states within 0.1 eV of the edge, the next band of its spin lies at least 0.75 eV higher at the same wavevector.", "The magnetic cell is twice as large as the crystal's primitive cell. That folds the bands, so the next band can be the same one, brought from another wavevector.", "In these bands the largest site moment is 1.47 μB, against r²SCAN's 1.09 μB. The masses are averaged over any magnetic domains, with the moments held in their order, which a real crystal may have lost at 300 K.", "Over all their valleys, the conductivity mass is 0.32 mₑ in the ab plane and 770 along c, with a harmonic mean of 0.48. The density-of-states mass is 1.43 mₑ, and so the complexity factor is 5.2, which is that mass over the conductivity mass's harmonic mean in all three directions, both unrounded, to the power 3/2. Among the calculated states within 0.1 eV of the edge, the next band of its spin lies at least 1.15 eV lower at the same wavevector.", "A mass over 50 mₑ is only rough.", "The remaining notes are on the crystal's structure and ground state.", "In its magnetic order, a distortion strains the crystal by up to 0.3%, which is averaged out in the structure that is given."], "on_the_method": {"known_error": "We have no test on magnets or on so narrow a gap, and in our tests on 15 crystals without moments and with gaps over 1 eV, HSE06's electron masses were typically 10% from the measured ones, while holes' are less sure."}}, "run_times": {"this_property": ["HSE06 single point with band energies, 34 runs (16 atoms, 54 k-points, spin-polarised): from 6.6 min (bands at 3 k-points) to 42 min (bands at 6 k-points) on 16 vCPUs, summing to 8.0 h.", "HSE06 single point with band energies (16 atoms, 54 k-points, bands at 8 k-points, spin-polarised): 6.4 min on 32 vCPUs (Intel Xeon).", "PBEsol+U single point, 2 runs (16 atoms, 8 k-points, spin-polarised): 8 to 12 s each on 4 vCPUs (AMD EPYC).", "PBEsol+U search for the lowest filling of the orbitals (16 atoms, 8 k-points, spin-polarised, light settings): 34 s on 4 vCPUs (AMD EPYC).", "Together these used 132 vCPU-hours."]}}